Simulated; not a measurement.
{"formula": "Rb3Cu2NiCl9", "space_group": "P-3m1", "property": "magnetic ground state among collinear orders", "method": {"name": "r²SCAN+U (U = 3 eV on Cu and 2.4 eV on Ni)", "program": "dft", "known_error": "On oxides and halides with a U in our tests, it told rightly whether a magnet has a net moment or is an antiferromagnet in 158 of 184, missed measured ordered moments by 0.3 μB on average, and gave an order to 10 of 11 that really have none. Its competing phases and elements may have used any of our builds. Put on one zero, their energies agreed within 0.13 meV per atom in nine of ten, but about one magnetic run in fifty ended in another state."}, "notes": ["The moments are spins alone, and a site's is that within a sphere whose radius is about 0.4 of its atom's shortest bond.", "A label such as Cl1 counts that element's sites, in the structure's order.", "The polarisation is averaged over about 0.1 eV."], "caution": "Some of these results are doubtful; see the notes after them.", "structure": {"cell": {"a": 6.885, "c": 8.418}, "sites": [["Rb", "1a", 0, 0, 0], ["Rb", "2d", "1/3", "2/3", 0.3336], ["Cu", "2d", "1/3", "2/3", 0.8356], ["Ni", "1b", 0, 0, 0.5], ["Cl", "3e", 0.5, 0, 0], ["Cl", "6i", 0.1652, 0.8348, 0.6652]], "relaxed_in": "r²SCAN+U (U = 3 eV on Cu and 2.4 eV on Ni)", "starting_structure": "a calculated one from the Alexandria database"}, "values": {"magnetic_order": "ferrimagnetic", "kind_of_order_is_decided_in_this_method": true, "net_moment_μB_per_formula_unit": 0.0, "site_moments_μB": {"Cu": -0.45, "Ni": 1.58, "Cl1": -0.13, "Cl2": -0.04}, "spin_polarisation_at_fermi_level_percent": 100, "whole_band_gap_of_the_insulating_spin_eV": 2.41, "list_of_orders": [{"order": "parallel spins on Ni with Cu opposed", "energy_meV_per_magnetic_atom": 0}, {"order": "spins opposed in none of the Ni–Ni pairs at 6.88 Å and half at 8.42 Å", "energy_meV_per_magnetic_atom": 59}, {"order": "spins opposed in none of the Ni–Ni pairs at 6.88 Å and all at 8.42 Å (0.3 μB on Cu)", "energy_meV_per_magnetic_atom": 102}, {"order": "spins opposed in 2/3 of the Ni–Ni pairs at 6.88 Å and none at 8.42 Å (0.3 μB on Cu)", "energy_meV_per_magnetic_atom": 127}]}, "ground_state": {"method": "r²SCAN+U", "program": "dft", "energy_above_hull_meV_per_atom": 61}, "notes_on_the_results": {"notes": ["By their coarse meshes of k-points, the list's energies can be several meV off.", "The pairs that Cl bridges at over 140° are Cu–Cl–Cu at 4.84 Å (180°), all parallel; and Cu–Cl–Ni at 4.88 Å (180°), all opposed.", "This is the lowest state found from 14 collinear starts. The list's distances and energies, per Ni, are from rougher runs with fewer k-points, on the structure relaxed from parallel spins. With the two compared states relaxed and with the full k-points, the best other state of short period whose large spins aren't parallel (spins opposed in none of the pairs at 6.88 Å and all at 8.42 Å) lies 100 meV per Ni higher. An order that turns over less often, as with two layers up and two down, or unevenly, as with one spin in four, lies closer to parallel spins, at +47 meV per Ni with the full k-points, but isn't counted as the best other state. The list leaves out further states, from +135 up.", "The electrons with a U may settle in several states, and this is the lowest that a search found in this cell.", "The ground state's Fermi level lies about 1.0 eV below a gap of about 1.2 eV, with 2 holes between them for every 15 atoms. It is a half-metal, with its gap in the spin of the negative moments.", "The crystal comes out as a metal with its U, which suits insulators: a U favours moments, and an order of charges or orbitals that would open a gap can be missed."]}}